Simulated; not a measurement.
{"series": "Core levels of the products of the adsorption of trimethylsilyl compounds, Me3SiX, on bare GaN(10-10)", "what_changes": "the group X", "about": "These values are gathered from the members' own records, and the series may have further members that aren't given here. A pair of members is compared in the methods that have both. The methods disagree on it if two put it in opposite orders, each by more than any stated margin, and it's otherwise too close to tell if one is within that margin. Signs are counted likewise. A percentage is null where the mean size is within the margin. Agreement between methods doesn't show that they're right.", "quantities": [{"quantity": "Si 2p3/2 binding energy from the clean face's vacuum level, in eV", "methods_and_checks": ["Plane-wave PAW DFT in VASP 6.6.1, as the difference of total energies with and without a core hole, corrected on a surface for the hole's periodic images. Each functional takes the same structure, which r²SCAN+rVV10 in our DFT code relaxed, mostly from a learned potential's proposal. Each element's binding energies are tied to one measured line, so the functionals' agreement on their size shows little, and it's their changes between members that test them. The runs have a frozen core, and on our test molecules r²SCAN's 2p shifts of Al, Si, P and S were on average 6 to 7% larger than all-electron PySCF's, by up to 0.6 eV, and some metals' were off by as large a share or more. A small shift whose initial- and final-state parts nearly cancel can be off by a larger one. A member with unlike atoms of an element gives the sort that its note names. Unless the quantity names an element, that atom can be of another element from one member to the next, as the one that binds comes first. Outside metals each face has its own zero, its vacuum level, so a change of binding energy between faces includes that of their potentials, and spectra wouldn't show it as it stands. Members can differ in their site and coverage, and their own records have the known errors."], "members": [{"member": "SiHMe3", "note": "2p3/2 of Si in C2H7Si, bonded to H and 2 C, and to N of the surface; its sort is unchecked against measurements", "r²SCAN": 106.06, "HSE06": 106.1, "PBEsol": 106.03}, {"member": "SiMe3Cl", "note": "2p3/2 of Si in C2H6ClSi, bonded to 2 C and Cl, and to N of the surface; its sort is unchecked against measurements", "r²SCAN": 106.74, "HSE06": 106.77, "PBEsol": 106.68}, {"member": "SiMe3(NMe2)", "note": "2p3/2 of Si in C4H12NSi, bonded to 2 C and N, and to N of the surface; its sort is unchecked against measurements", "r²SCAN": 106.41, "HSE06": 106.4, "PBEsol": 106.37}], "agreement": {"margin": 0.1, "all methods": {"on_each_member's_sign": {"agree": 3, "disagree": 0}, "on_each_pair's_order": {"agree": 3, "disagree": 0}}, "HSE06 against r²SCAN": {"on_each_member's_sign": {"agree": 3, "disagree": 0}, "on_each_pair's_order": {"agree": 3, "disagree": 0}, "mean_difference": 0.02, "mean_absolute_difference_as_percent_of_the_mean_size": 0.0, "mean_absolute_difference_in_changes_between_members_as_percent_of_their_mean_size": 7.4}, "PBEsol against r²SCAN": {"on_each_member's_sign": {"agree": 3, "disagree": 0}, "on_each_pair's_order": {"agree": 3, "disagree": 0}, "mean_difference": -0.0433, "mean_absolute_difference_as_percent_of_the_mean_size": 0.0, "mean_absolute_difference_in_changes_between_members_as_percent_of_their_mean_size": 4.4}}}, {"quantity": "shift of the named atom's line from the free molecule's, in eV", "methods_and_checks": ["Plane-wave PAW DFT in VASP 6.6.1, as the difference of total energies with and without a core hole, corrected on a surface for the hole's periodic images. Each functional takes the same structure, which r²SCAN+rVV10 in our DFT code relaxed, mostly from a learned potential's proposal. Each element's binding energies are tied to one measured line, so the functionals' agreement on their size shows little, and it's their changes between members that test them. The runs have a frozen core, and on our test molecules r²SCAN's 2p shifts of Al, Si, P and S were on average 6 to 7% larger than all-electron PySCF's, by up to 0.6 eV, and some metals' were off by as large a share or more. A small shift whose initial- and final-state parts nearly cancel can be off by a larger one. A member with unlike atoms of an element gives the sort that its note names. Unless the quantity names an element, that atom can be of another element from one member to the next, as the one that binds comes first. Outside metals each face has its own zero, its vacuum level, so a change of binding energy between faces includes that of their potentials, and spectra wouldn't show it as it stands. Members can differ in their site and coverage, and their own records have the known errors."], "members": [{"member": "SiHMe3", "note": "2p3/2 of Si in C2H7Si, bonded to H and 2 C, and to N of the surface; counted from free SiHMe3's Si bonded to H and 3 C; its sort is unchecked against measurements", "r²SCAN": 0.09, "HSE06": 0.12, "PBEsol": 0.03}, {"member": "SiMe3Cl", "note": "2p3/2 of Si in C2H6ClSi, bonded to 2 C and Cl, and to N of the surface; counted from free SiMe3Cl's Si bonded to 3 C and Cl; its sort is unchecked against measurements", "r²SCAN": -0.17, "HSE06": -0.18, "PBEsol": -0.21}, {"member": "SiMe3(NMe2)", "note": "2p3/2 of Si in C4H12NSi, bonded to 2 C and N, and to N of the surface; counted from free SiMe3(NMe2)'s Si bonded to N and 3 C; its sort is unchecked against measurements", "r²SCAN": 0.55, "HSE06": 0.52, "PBEsol": 0.51}], "agreement": {"margin": 0.1, "all methods": {"on_each_member's_sign": {"agree": 2, "disagree": 0, "too_close_to_tell": 1}, "on_each_pair's_order": {"agree": 3, "disagree": 0}}, "HSE06 against r²SCAN": {"on_each_member's_sign": {"agree": 2, "disagree": 0, "too_close_to_tell": 1}, "on_each_pair's_order": {"agree": 3, "disagree": 0}, "mean_difference": -0.00333, "mean_absolute_difference_as_percent_of_the_mean_size": 8.6, "mean_absolute_difference_in_changes_between_members_as_percent_of_their_mean_size": 8.3}, "PBEsol against r²SCAN": {"on_each_member's_sign": {"agree": 2, "disagree": 0, "too_close_to_tell": 1}, "on_each_pair's_order": {"agree": 3, "disagree": 0}, "mean_difference": -0.0467, "mean_absolute_difference_as_percent_of_the_mean_size": 17.3, "mean_absolute_difference_in_changes_between_members_as_percent_of_their_mean_size": 2.8}}}, {"quantity": "C 1s binding energy from the clean face's vacuum level, in eV", "methods_and_checks": ["Plane-wave PAW DFT in VASP 6.6.1, as the difference of total energies with and without a core hole, corrected on a surface for the hole's periodic images. Each functional takes the same structure, which r²SCAN+rVV10 in our DFT code relaxed, mostly from a learned potential's proposal. Each element's binding energies are tied to one measured line, so the functionals' agreement on their size shows little, and it's their changes between members that test them. The runs have a frozen core, and on our test molecules r²SCAN's 2p shifts of Al, Si, P and S were on average 6 to 7% larger than all-electron PySCF's, by up to 0.6 eV, and some metals' were off by as large a share or more. A small shift whose initial- and final-state parts nearly cancel can be off by a larger one. A member with unlike atoms of an element gives the sort that its note names. Unless the quantity names an element, that atom can be of another element from one member to the next, as the one that binds comes first. Outside metals each face has its own zero, its vacuum level, so a change of binding energy between faces includes that of their potentials, and spectra wouldn't show it as it stands. Members can differ in their site and coverage, and their own records have the known errors."], "members": [{"member": "SiHMe3", "note": "1s of C in CH3, bonded to 3 H, and to Ga of the surface; its sort is unchecked against measurements", "r²SCAN": 288.53, "HSE06": 288.5, "PBEsol": 288.64}, {"member": "SiMe3Cl", "note": "1s of C in CH3, bonded to 3 H, and to Ga of the surface; its sort is unchecked against measurements", "r²SCAN": 288.47, "HSE06": 288.43, "PBEsol": 288.58}, {"member": "SiMe3(NMe2)", "note": "1s of C in CH3, bonded to 3 H, and to Ga of the surface; its sort is unchecked against measurements", "r²SCAN": 288.6, "HSE06": 288.57, "PBEsol": 288.7}], "agreement": {"margin": 0.1, "all methods": {"on_each_member's_sign": {"agree": 3, "disagree": 0}, "on_each_pair's_order": {"agree": 1, "disagree": 0, "too_close_to_tell": 2}}, "HSE06 against r²SCAN": {"on_each_member's_sign": {"agree": 3, "disagree": 0}, "on_each_pair's_order": {"agree": 1, "disagree": 0, "too_close_to_tell": 2}, "mean_difference": -0.0333, "mean_absolute_difference_as_percent_of_the_mean_size": 0.0, "mean_absolute_difference_in_changes_between_members_as_percent_of_their_mean_size": null}, "PBEsol against r²SCAN": {"on_each_member's_sign": {"agree": 3, "disagree": 0}, "on_each_pair's_order": {"agree": 1, "disagree": 0, "too_close_to_tell": 2}, "mean_difference": 0.107, "mean_absolute_difference_as_percent_of_the_mean_size": 0.0, "mean_absolute_difference_in_changes_between_members_as_percent_of_their_mean_size": null}}}, {"quantity": "shift from the substrate's own line, of a surface atom that the species has changed, in eV", "methods_and_checks": ["Plane-wave PAW DFT in VASP 6.6.1, as the difference of total energies with and without a core hole, corrected on a surface for the hole's periodic images. Each functional takes the same structure, which r²SCAN+rVV10 in our DFT code relaxed, mostly from a learned potential's proposal. Each element's binding energies are tied to one measured line, so the functionals' agreement on their size shows little, and it's their changes between members that test them. The runs have a frozen core, and on our test molecules r²SCAN's 2p shifts of Al, Si, P and S were on average 6 to 7% larger than all-electron PySCF's, by up to 0.6 eV, and some metals' were off by as large a share or more. A small shift whose initial- and final-state parts nearly cancel can be off by a larger one. A member with unlike atoms of an element gives the sort that its note names. Unless the quantity names an element, that atom can be of another element from one member to the next, as the one that binds comes first. Outside metals each face has its own zero, its vacuum level, so a change of binding energy between faces includes that of their potentials, and spectra wouldn't show it as it stands. Members can differ in their site and coverage, and their own records have the known errors."], "members": [{"member": "SiHMe3", "note": "2p3/2 of surface Ga bonded to 3 N, and to C of the species; its sort is unchecked against measurements", "r²SCAN": 0.3, "HSE06": 0.32, "PBEsol": 0.29}, {"member": "SiMe3Cl", "note": "2p3/2 of surface Ga bonded to 3 N, and to C of the species; its sort is unchecked against measurements", "r²SCAN": 0.39, "HSE06": 0.41, "PBEsol": 0.37}, {"member": "SiMe3(NMe2)", "note": "2p3/2 of surface Ga bonded to 3 N, and to C of the species; its sort is unchecked against measurements", "r²SCAN": 0.38, "HSE06": 0.4, "PBEsol": 0.36}], "agreement": {"margin": 0.1, "all methods": {"on_each_member's_sign": {"agree": 3, "disagree": 0}, "on_each_pair's_order": {"agree": 0, "disagree": 0, "too_close_to_tell": 3}}, "HSE06 against r²SCAN": {"on_each_member's_sign": {"agree": 3, "disagree": 0}, "on_each_pair's_order": {"agree": 0, "disagree": 0, "too_close_to_tell": 3}, "mean_difference": 0.02, "mean_absolute_difference_as_percent_of_the_mean_size": 5.6, "mean_absolute_difference_in_changes_between_members_as_percent_of_their_mean_size": null}, "PBEsol against r²SCAN": {"on_each_member's_sign": {"agree": 3, "disagree": 0}, "on_each_pair's_order": {"agree": 0, "disagree": 0, "too_close_to_tell": 3}, "mean_difference": -0.0167, "mean_absolute_difference_as_percent_of_the_mean_size": 4.7, "mean_absolute_difference_in_changes_between_members_as_percent_of_their_mean_size": null}}}]}